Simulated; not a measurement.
{"formula": "SrPtAuBi2", "space_group": "P2_1/m", "property": "relaxed structure and formation energy", "method": {"name": "r²SCAN+rVV10", "program": "dft"}, "notes": ["A learned potential took the relaxation's first steps, and DFT finished it. No distortion of lower symmetry was looked for, except any that an order of spins or orbitals brings, so the crystal may be unstable against one.", "The values with spin–orbit coupling rest on a further run, with no atom moved. All the others leave it out. In our tests on four compounds of Pb, formation energies lay 0.12 eV per atom below measured enthalpies on average without the coupling, and 0.03 below with it.", "The hull is built from a list of measured and predicted phases of these elements, in the same method. Most of those were relaxed by a learned potential and then loosely by DFT, which in a few left the potential's cell as it was.", "In our tests the cohesive energies of 22 transition metals missed by 0.4 eV per atom on average, and a compound carries its elements' errors in proportion.", "Without spin–orbit coupling, which lowers free atoms of Tl, Pb, Bi and Po, the cohesive energy is too high.", "The states at the Fermi level are averaged over about 0.1 eV.", "A label such as Bi1 counts that element's sites, in the structure's order.", "The formation energy is relative to fcc Sr (ferromagnetic in r²SCAN+rVV10, unlike the real metal; the moments lower that metal by about 8 meV per Sr atom), fcc Pt, fcc Au and rhombohedral Bi.", "Our list of phases has no other structure of this formula, so none was compared."], "structure": {"cell": {"a": 5.082, "b": 4.651, "c": 11.244, "beta": 92.66}, "sites": [["Sr", "2e", 0.2068, 0.25, 0.2319], ["Pt", "2e", 0.8376, 0.25, 0.997], ["Au", "2e", 0.2415, 0.25, 0.6497], ["Bi", "2e", 0.3287, 0.25, 0.8941], ["Bi", "2e", 0.7398, 0.25, 0.5072]], "relaxed_in": "r²SCAN+rVV10", "before_relaxation": {"source": "a calculated one, made by putting other elements into a structure from the Materials Project or the Crystallography Open Database and relaxing it with the learned potential PET-OMat", "space_group": "P2_1/m", "cell": {"a": 5.206, "b": 4.71, "c": 11.364, "beta": 92.56}, "sites": [["Sr", "2e", 0.1961, 0.25, 0.2315], ["Pt", "2e", 0.8456, 0.25, 0.999], ["Au", "2e", 0.2472, 0.25, 0.65], ["Bi", "2e", 0.3359, 0.25, 0.8979], ["Bi", "2e", 0.7434, 0.25, 0.5093]]}}, "values": {"formation_energy_eV_per_atom": -0.53, "energy_above_hull_meV_per_atom": 84, "cohesive_energy_eV_per_atom": 3.92, "band_gap_eV": 0.0, "states_at_fermi_level_per_eV_per_atom": 0.39, "unenhanced_sommerfeld_coefficient_mJ_per_K2_per_mol_of_atoms": 0.93, "density_g_per_cm3": 11.23, "volume_Å3_per_atom": 26.55, "magnetic_order": "none", "formation_energy_with_spin_orbit_eV_per_atom": -0.474, "band_gap_with_spin_orbit_eV": 0.0, "states_at_fermi_level_with_spin_orbit_per_eV_per_atom": 0.46, "dimensions_of_bonding": 3, "is_polar": false, "nearest_neighbours_Å": {"Au–Bi": 2.76, "Pt–Bi": 2.78, "Sr–Pt": 3.17}, "neighbours": {"Sr": "3 Pt (1 at 3.17 and 2 at 3.47 Å), 4 Au (2 at 3.56 and 2 at 3.83 Å) and 9 Bi at 3.65 to 4.02 Å", "Pt": "4 Bi (3 at 2.78 and 1 at 2.80 Å), 2 Pt at 2.85 Å and 3 Sr (1 at 3.17 and 2 at 3.47 Å)", "Au": "5 Bi at 2.76 to 3.06 Å and 4 Sr (2 at 3.56 and 2 at 3.83 Å)", "Bi1": "1 Au at 2.76 Å, 4 Pt (3 at 2.78 and 1 at 2.80 Å), 5 Sr (2 at 3.65, 2 at 3.80 and 1 at 3.88 Å) and 2 Bi at 3.70 Å", "Bi2": "4 Au (2 at 2.92, 1 at 2.95 and 1 at 3.06 Å), 4 Bi (2 at 3.37 and 2 at 3.53 Å) and 4 Sr (2 at 3.74, 1 at 3.99 and 1 at 4.02 Å) [distorted cuboctahedron]"}, "lowest_mixture_of_other_formulas": [{"formula": "SrAuBi", "space_group": "P6_3/mmc", "share_of_atoms": 0.487, "formation_energy_eV_per_atom": -0.83}, {"formula": "PtBi2", "space_group": "Pbca", "share_of_atoms": 0.356, "formation_energy_eV_per_atom": -0.274, "structure_is_from": "the Materials Project"}, {"formula": "Sr3Pt7Au2", "space_group": "R-3m", "share_of_atoms": 0.139, "formation_energy_eV_per_atom": -0.748, "structure_is_from": "Alexandria"}, {"formula": "SrAu5", "space_group": "P6/mmm", "share_of_atoms": 0.017, "formation_energy_eV_per_atom": -0.455, "structure_is_from": "the Materials Project"}], "energy_above_that_mixture_meV_per_atom": 84}, "notes_on_the_results": {"notes": ["No lower state came from starting with parallel or opposed spins."], "on_the_method": {"known_error": "On compounds with a large volume per atom in our tests, it missed measured formation enthalpies by 0.06 eV per atom and volumes by 1.7% on average. Its competing phases and elements may have used any of our builds. Put on one zero, their energies agreed within 0.13 meV per atom in nine of ten, but about one magnetic run in fifty ended in another state."}}, "run_times": {"relaxation_and_ground_state": ["The learned potential PET-MAD, first guess at the structure, which DFT may not use (10 atoms): 12 s on 4 vCPUs (AMD EPYC).", "r²SCAN+rVV10 single point, 4 runs (10 atoms): from 11 s (120 k-points, light settings) to 14 s (128 k-points, light settings) on 4 vCPUs (AMD EPYC), summing to 53 s.", "r²SCAN+rVV10 single point, 9 runs: from 9 s (20 atoms, 70 k-points, spin-polarised, light settings) to 27 s (20 atoms, 64 k-points, spin-polarised, light settings) on 16 vCPUs (AMD EPYC), summing to 2.1 min.", "r²SCAN+rVV10 relaxation (10 atoms, 144 k-points, 6 steps): 18 s on 16 vCPUs (AMD EPYC).", "r²SCAN+rVV10 single point with band energies (10 atoms, 168 k-points, bands at 248 k-points): 14 s on 16 vCPUs (AMD EPYC).", "r²SCAN+rVV10 single point with density of states (10 atoms, 80 k-points, 640-point k-mesh for the density of states): 15 s on 16 vCPUs (AMD EPYC).", "r²SCAN+rVV10+SOC single point with density of states (10 atoms, 80 k-points, 640-point k-mesh for the density of states): 52 s on 16 vCPUs (AMD EPYC).", "Together these used 65 vCPU-minutes."]}}